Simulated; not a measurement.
{"formula": "CeCuInS3", "space_group": "Cmcm", "property": "effective masses", "method": {"name": "r²SCAN without spin–orbit coupling or phonons, as the bare bands' conductivity masses, averaged over each edge's carriers at 300 K", "program": "The DFT code and BoltzTraP2 26.3.1"}, "notes": ["A carrier's mass is the harmonic mean over directions.", "The distance to the next band is the least at one k-point, among the states within 0.1 eV of the edge.", "A density-of-states mass gives the effective density of states at 300 K, and can lie under the conductivity mass where a band isn't parabolic.", "Spin–orbit coupling on its heavy atoms can change the masses markedly.", "Values are capped at 50 mₑ. A heavier mass is only rough, and the interpolation's noise can make it far too light.", "Coordinates of k are in the reciprocal axes of the conventional cell.", "The remaining notes are on the crystal's structure and ground state.", "r²SCAN leaves the 4f electron of trivalent Ce at the Fermi level, which can make an insulator a metal. A partly filled 4f shell has several states in r²SCAN, and a calculation can end in one that is up to 0.1 eV per atom above the lowest.", "r²SCAN puts Cu's and Ag's filled d levels too high, so such a compound's gap is typically 0.6 to 1.1 eV too narrow, and can close."], "caution": "Some of these results are doubtful; see the notes after them.", "values": {"electron_mass_mₑ": 25, "electron_masses_by_direction_mₑ": {"along a": 12, "along c": 32, "along b": "over 50"}, "electron_density_of_states_mass_mₑ": 18, "effective_density_of_conduction_states_at_300_K_per_cm3": 2e+21, "conduction_bottom_at": "near k = (0, 0.39, 0)", "distance_to_the_next_conduction_band_eV": 0.0, "hole_mass_mₑ": 0.93, "hole_masses_by_direction_mₑ": {"along b": 0.65, "along a": 0.93, "along c": 1.7}, "hole_density_of_states_mass_mₑ": 0.96, "effective_density_of_valence_states_at_300_K_per_cm3": 2.3e+19, "valence_top_at": "Γ", "distance_to_the_next_valence_band_eV": 0.16}, "structure": {"cell": {"a": 3.985, "b": 13.763, "c": 10.438}, "sites": [["Ce", "4a", 0, 0, 0], ["Cu", "4c", 0, 0.4674, 0.25], ["In", "4c", 0, 0.7468, 0.25], ["S", "4c", 0, 0.063, 0.25], ["S", "8f", 0, 0.3742, 0.0681]], "relaxed_in": "r²SCAN", "starting_structure": "a calculated one from the Alexandria database"}, "ground_state": {"method": "r²SCAN", "program": "dft", "energy_above_hull_meV_per_atom": 126, "magnetic_order": "none"}, "notes_on_the_results": {"notes": ["The conduction band comes within 0.02 eV of its bottom at Γ too.", "Electrons, whose edge lies at a point near k = (0, 0.39, 0): 11.6 mₑ along a, 32.4 along c and 260 along b, with a harmonic mean of 24.9. Their band comes within 0.02 eV of that edge at Γ, where the gap counts as direct. Their density-of-states mass, with all bands and valleys, is 18.5 mₑ. At the edge's own wavevector, the next band lies 0.03 eV higher. Among the states within 0.1 eV of the edge, that vertical distance falls to zero.", "HSE06 puts the conduction bottom at zone-boundary point k = (0.5, 0.5, 0), so the electrons' masses may differ from these.", "The gap of these bands, 0.44 eV, is well under HSE06's with spin–orbit coupling, 0.94, so their edges may be other states than the real ones, or have other shapes.", "The conduction band may be cerium's 4f, which r²SCAN misplaces.", "The remaining notes are on the crystal's structure and ground state.", "Its Ce comes out tetravalent, with no moment, which is doubtful in a compound without N, O, F or Cl: in our tests Ce was trivalent in all 30 such compounds that had a gap and a measured structure, though most of their formulas ask for that. So the real crystal, if it exists, may have moments on Ce, and then a narrower gap or none, whatever the method's usual error."], "on_the_method": {"known_error": "We have no test on bands as narrow as its electrons', whose masses depend strongly on the functional, and whose real carriers often hop as small polarons."}}, "run_times": {"this_property": ["r²SCAN single point with band energies, 5 runs (12 atoms, 96 k-points): from 13 s (bands at 48 k-points) to 24 s (bands at 320 k-points) on 16 vCPUs, summing to 91 s.", "r²SCAN single point with band energies (12 atoms, 96 k-points, bands at 1 k-point): 21 s on 4 vCPUs (Intel Xeon).", "BoltzTraP2, band interpolation and Boltzmann transport (12 atoms, 16 bands, 422 irreducible k-points): 6 s on 4 vCPUs (Intel Xeon).", "Together these used 26 vCPU-minutes."]}}